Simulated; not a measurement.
{"formula": "Ba2CuFe2F14", "space_group": "C2/c", "property": "magnetic ground state among collinear orders", "method": {"name": "r²SCAN+U (U = 2.5 eV on Fe)", "program": "dft", "known_error": "On oxides and halides with a U in our tests, it told rightly whether a magnet has a net moment or is an antiferromagnet in 158 of 184, missed measured ordered moments by 0.3 μB on average, and gave an order to 10 of 11 that really have none. Its competing phases and elements may have used any of our builds. Put on one zero, their energies agreed within 0.13 meV per atom in nine of ten, but about one magnetic run in fifty ended in another state."}, "notes": ["The moments are spins alone, and a site's is that within a sphere whose radius is about 0.4 of its atom's shortest bond.", "A label such as F1 counts that element's sites, in the structure's order."], "caution": "Some of these results are doubtful; see the notes after them.", "structure": {"cell": {"a": 13.963, "b": 5.136, "c": 15.175, "beta": 93.84}, "sites": [["Ba", "8f", 0.181, 0.4916, 0.1245], ["Cu", "4a", 0, 0, 0], ["Fe", "8f", 0.1176, 0.5062, 0.3749], ["F", "8f", 0.0052, 0.4662, 0.667], ["F", "8f", 0.0771, 0.0396, 0.1037], ["F", "8f", 0.0693, 0.3105, 0.4795], ["F", "8f", 0.1, 0.1906, 0.9443], ["F", "8f", 0.1446, 0.2126, 0.315], ["F", "8f", 0.1814, 0.2998, 0.7884], ["F", "8f", 0.2352, 0.5182, 0.9414]], "relaxed_in": "r²SCAN+U (U = 2.5 eV on Fe)", "starting_structure": "a calculated one from the Alexandria database"}, "values": {"magnetic_order": "ferrimagnetic", "kind_of_order_is_decided_in_this_method": false, "net_moment_μB_per_formula_unit": 7.0, "magnetisation_T": 0.3, "site_moments_μB": {"Cu": -1.16, "Fe": 3.64, "F1": 0.07, "F2": -0.14, "F3": -0.04, "F4": -0.07, "F5": 0.06, "F6": 0.12}, "list_of_orders": [{"order": "spins opposed in all of the Cu–Fe pairs at 3.62 Å, all at 3.65 Å, all of the Fe–Fe pairs at 4.77 Å and all of the Cu–Fe pairs at 5.59 Å", "energy_meV_per_magnetic_atom": -39}, {"order": "the ground state's order (spins opposed in all of the Cu–Fe pairs at 3.62 Å, all at 3.65 Å, none of the Fe–Fe pairs at 4.77 Å and all of the Cu–Fe pairs at 5.59 Å)", "energy_meV_per_magnetic_atom": -39}, {"order": "spins opposed in all of the Cu–Fe pairs at 3.62 Å, all at 3.65 Å, all of the Fe–Fe pairs at 4.77 Å and none of the Cu–Fe pairs at 5.59 Å", "energy_meV_per_magnetic_atom": -35}, {"order": "parallel spins", "energy_meV_per_magnetic_atom": 0}]}, "ground_state": {"method": "r²SCAN+U", "program": "dft", "energy_above_hull_meV_per_atom": 45}, "notes_on_the_results": {"notes": ["By their coarse meshes of k-points, the list's energies can be several meV off.", "The magnetic order is undecided, since the lowest states are too close to rank with confidence. One of them has opposed spins and no net moment, and the values are for another. Spins are opposed in all of the Cu–Fe pairs at 3.63 Å and in all at 3.67 Å. The pairs that F bridges at over 140° are Cu–F–Fe at 3.63 Å (141°), all opposed.", "This is the lowest state found from 24 collinear starts. The list's distances and energies, per Cu or Fe atom, are from rougher runs with fewer k-points, on the structure relaxed from parallel spins. With the two compared states relaxed and with the full k-points, this state lies 59 meV per Cu or Fe atom below parallel spins. The list leaves out further states, from −35 up.", "The electrons with a U may settle in several states, and this is the lowest that a search found in this cell.", "The crystal has moments on Cu, which has no U, and in our tests on such compounds so narrow a gap in r²SCAN+U was typically a seventh of HSE06's."]}}